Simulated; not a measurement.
{"formula": "NaAlSi3O8", "space_group": "P-1", "property": "Seebeck coefficient against doping and temperature", "of": {"carriers": "holes"}, "method": {"name": "Boltzmann equation at a constant relaxation time, on HSE06's bands with spin–orbit coupling, as our own script fitted them to its levels and r²SCAN's", "program": "The DFT code and BoltzTraP2 26.3.1", "known_error": "In our only tests with gaps over 1 eV in r²SCAN, on three oxides and TiCoSb, whose gaps reach 2.2 eV, it fell short of all 14 measured coefficients, typically by a third."}, "notes": ["BoltzTraP2 interpolated the bands from 154 k-points that symmetry leaves distinct, and misses further points near the edges by about 1 meV.", "Each mass is that of one parabolic band with as many holes and the same conductivity or Seebeck coefficient.", "The values without an axis are for grains of all orientations side by side. In so low a symmetry the axes are the conductivity's principal ones, which are found anew at each doping and temperature.", "While one sign of carrier conducts, the coefficient depends on how the relaxation time changes with energy, and not on its length. The second set of values has scattering in proportion to the density of states, which in doped crystals missed measurements by more, nearly always falling short, and sometimes had the wrong sign.", "Doping only moves the Fermi level in the static crystal's bands, which is crude at 10²¹ per cm³. Phonon drag and polarons are left out, and whether the crystal can be so doped or so heated isn't calculated.", "The remaining notes are on the crystal's structure and ground state.", "The gap in r²SCAN is typically 20 to 30% too narrow, by our tests."], "caution": "Some of these results are doubtful; see the notes after them.", "values": {"net_doping_per_cm3": [1e+18, 1e+19, 1e+20, 1e+21], "seebeck_coefficient_microvolt_per_K": {"300 K": [731, 533, 335, 144], "600 K": [787, 589, 391, 192], "900 K": [812, 614, 415, 215]}, "seebeck_coefficient_with_scattering_by_density_of_states_microvolt_per_K": {"300 K": [688, 490, 294, 112], "600 K": [772, 573, 376, 184], "900 K": [814, 616, 418, 223]}, "seebeck_coefficient_by_axis_microvolt_per_K": {"best conducting": {"300 K": [735, 536, 339, 146], "600 K": [786, 588, 389, 189], "900 K": [806, 608, 409, 208]}, "second": {"300 K": [718, 520, 322, 135], "600 K": [795, 596, 399, 206], "900 K": [834, 636, 438, 241]}, "third": {"300 K": [730, 532, 334, 141], "600 K": [783, 584, 386, 182], "900 K": [804, 606, 407, 205]}}, "conductivity_over_relaxation_time_1e18_per_ohm_m_s": {"300 K": [0.0046, 0.046, 0.45, 4.1], "600 K": [0.0032, 0.032, 0.32, 2.9], "900 K": [0.0025, 0.025, 0.24, 2.3]}, "conductivity_over_relaxation_time_by_axis_1e18_per_ohm_m_s": {"best conducting": {"300 K": [0.0098, 0.098, 0.98, 8.9], "600 K": [0.007, 0.07, 0.69, 6.4], "900 K": [0.0053, 0.053, 0.52, 4.8]}, "second": {"300 K": [0.0027, 0.027, 0.27, 2.3], "600 K": [0.0019, 0.019, 0.18, 1.7], "900 K": [0.0015, 0.015, 0.15, 1.4]}, "third": {"300 K": [0.0012, 0.012, 0.12, 0.98], "600 K": [0.00083, 0.0083, 0.082, 0.72], "900 K": [0.00061, 0.0061, 0.06, 0.54]}}, "fermi_level_below_the_valence_band_top_eV": {"300 K": [-0.16, -0.1, -0.04, 0.03], "600 K": [-0.38, -0.26, -0.14, -0.01], "900 K": [-0.61, -0.43, -0.25, -0.06]}, "conductivity_mass_in_electron_masses": {"300 K": [6.1, 6.1, 6.2, 6.9], "600 K": [8.7, 8.7, 8.8, 9.6], "900 K": [11, 11, 12, 12]}, "seebeck_mass_in_electron_masses": {"300 K": [6.3, 6.3, 6.3, 5.7], "600 K": [4.9, 4.9, 4.8, 4.5], "900 K": [3.9, 3.9, 3.9, 3.6]}, "highest_power_factor_over_relaxation_time_1e10_W_per_m_K2_s": {"300 K": 8.8, "600 K": 11, "900 K": 10}, "doping_at_that_power_factor_per_cm3": {"300 K": 7e+20, "600 K": 1e+21, "900 K": 1e+21}, "seebeck_coefficient_at_that_power_factor_microvolt_per_K": {"300 K": 178, "600 K": 192, "900 K": 215}, "gap_of_these_bands_eV": 6.87}, "structure": {"cell": {"a": 7.174, "b": 7.429, "c": 7.714, "alpha": 115.16, "beta": 107.47, "gamma": 100.48}, "sites": [["Na", "2i", 0.1448, 0.2747, 0.2521], ["Al", "2i", 0.2077, 0.842, 0.1764], ["Si", "2i", 0.237, 0.1823, 0.8252], ["Si", "2i", 0.3123, 0.5807, 0.7996], ["Si", "2i", 0.3595, 0.7965, 0.5599], ["O", "2i", 0.0338, 0.1225, 0.8656], ["O", "2i", 0.1898, 0.7063, 0.9198], ["O", "2i", 0.2245, 0.3288, 0.7176], ["O", "2i", 0.2599, 0.9683, 0.6704], ["O", "2i", 0.2679, 0.7081, 0.3108], ["O", "2i", 0.278, 0.5902, 0.5848], ["O", "2i", 0.3892, 0.1025, 0.3198], ["O", "2i", 0.4376, 0.317, 0.0538]], "relaxed_in": "r²SCAN", "starting_structure": "a measured one from the Crystallography Open Database"}, "ground_state": {"method": "r²SCAN", "program": "dft", "energy_above_hull_meV_per_atom": 0, "magnetic_order": "none"}, "notes_on_the_results": {"notes": ["The holes are so heavy that they may hop rather than move in bands, which the calculation assumes.", "The bands are r²SCAN's, corrected by a fit to HSE06's own levels at 40 k-points. Near the edges the fit misses a point that is left out of it by about 1 meV, on average.", "The bands have a gap of 6.87 eV, against a gap of 5.73 eV in r²SCAN with spin–orbit coupling.", "Within 0.3 eV of their top, the valence bands have maxima at the zone-boundary point k = (0.5, 0, −0.5) (one valley) and at Γ (one valley, 0.10 eV lower). Here k is in the reciprocal axes of the conventional cell. Valleys with a barrier of under 15 meV between them count as one.", "The highest power factor is sought among the dopings of 10¹⁷ to 10²¹ per cm³ that give the coefficient the carriers' own sign, and leave the Fermi level within 0.5 eV of the gap. At 600 and 900 K it is still rising at one of those limits."]}, "run_times": {"this_property": ["r²SCAN+SOC single point with band energies, 5 runs (26 atoms, 36 k-points): from 18 s (bands at 7 k-points) to 56 s (bands at 76 k-points) on 16 vCPUs (AMD EPYC), summing to 3.0 min.", "Gaussian-process model of a hybrid's correction to the bands, 3 runs: 1 to 2 s each on 4 vCPUs (Intel Xeon), summing to 5 s.", "HSE06+SOC single point with band energies, 3 runs (26 atoms, 18 k-points, light settings): from 68 s (bands at 9 k-points) to 84 s (bands at 12 k-points) on 32 vCPUs (AMD EPYC), summing to 3.7 min.", "BoltzTraP2, band interpolation and Boltzmann transport (26 atoms, 12 bands, 154 irreducible k-points): 6 s on 4 vCPUs (Intel Xeon).", "BoltzTraP2, band interpolation and search for valleys (26 atoms, 12 bands, 154 irreducible k-points): 3 s on 4 vCPUs (Intel Xeon).", "Together these used 2.8 vCPU-hours."]}}